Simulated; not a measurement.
{"formula": "Sc3NbMn8", "space_group": "P1", "property": "magnetic ground state among collinear orders", "method": {"name": "r²SCAN", "program": "dft", "known_error": "On metals of V to Ni other than oxides and halides in our tests, it told rightly whether a magnet has a net moment or is an antiferromagnet in 82 of 96, made strong magnets' net moments 14% too large on average, and gave moments to 13 of 22 that have no magnetic order. Its competing phases and elements may have used any of our builds. Put on one zero, their energies agreed within 0.13 meV per atom in nine of ten, but about one magnetic run in fifty ended in another state."}, "notes": ["The moments are spins alone, and a site's is that within a sphere whose radius is about 0.4 of its atom's shortest bond.", "A label such as Sc3 counts that element's sites, in the structure's order.", "Plain r²SCAN's moments in the antiferromagnetic metals that we tested were about right where the measured ones are large, but 1 to 2 μB too high where those are about 2 μB or less. Plain r²SCAN also gives moments, small or large, to many metals that have no magnetic order.", "r²SCAN's large moments on Mn made several metals' volumes over 5% too large in our tests."], "caution": "Some of these results are doubtful; see the notes after them.", "structure": {"cell": {"a": 5.166, "b": 5.177, "c": 8.929, "alpha": 89.28, "beta": 73.41, "gamma": 60.17}, "sites": [["Sc", "1a", 0, 0, 0], ["Sc", "1a", 0.0256, 0.4927, 0.5111], ["Sc", "1a", 0.7519, 0.1273, 0.3786], ["Nb", "1a", 0.7977, 0.6081, 0.8803], ["Mn", "1a", 0.371, 0.0554, 0.1857], ["Mn", "1a", 0.387, 0.5677, 0.1811], ["Mn", "1a", 0.3901, 0.8088, 0.4421], ["Mn", "1a", 0.3905, 0.3122, 0.9409], ["Mn", "1a", 0.3984, 0.0461, 0.7044], ["Mn", "1a", 0.4036, 0.559, 0.6956], ["Mn", "1a", 0.886, 0.5575, 0.1908], ["Mn", "1a", 0.8933, 0.0659, 0.6935]], "relaxed_in": "r²SCAN", "starting_structure": "a calculated one from the Alexandria database"}, "values": {"magnetic_order": "antiferromagnetic", "kind_of_order_is_decided_in_this_method": true, "net_moment_μB_per_formula_unit": 0.0, "site_moments_μB": {"Sc3": [0.04, -0.04], "Sc2": [0.04, -0.04], "Nb": [0.28, -0.28], "Mn4": [3.2, -3.2], "Mn3": [3.47, -3.47], "Mn7": [3.36, -3.36], "Mn1": [3.36, -3.36], "Mn2": [3.38, -3.38], "Mn8": [3.3, -3.3], "Mn6": [3.3, -3.3], "Mn5": [3.35, -3.35]}, "list_of_orders": [{"order": "the ground state's order (spins opposed in 2/3 of the Mn–Mn pairs at 2.54 Å, 2/3 at 2.57 Å, 2/3 at 2.61 Å, 2/3 of the Mn–Nb pairs at 2.98 Å, 1/3 at 3.01 Å and 2/3 of the Mn–Mn pairs at 4.39 Å)", "energy_meV_per_magnetic_atom": -161}, {"order": "spins opposed in 2/3 of the Mn–Mn pairs at 2.54 Å, 2/3 at 2.57 Å, 2/3 at 2.61 Å and 1/3 at 4.39 Å (0.1 μB on Nb)", "energy_meV_per_magnetic_atom": -151}, {"order": "spins opposed in 2/3 of the Mn–Mn pairs at 2.54 Å, 2/3 at 2.57 Å, 2/3 at 2.61 Å and 2/3 at 4.39 Å (no moment on Nb)", "energy_meV_per_magnetic_atom": -147}, {"order": "spins opposed in all of the Mn–Mn pairs at 2.54 Å, 1/3 at 2.57 Å, half at 2.61 Å, all of the Mn–Nb pairs at 2.98 Å, all at 3.01 Å and none of the Mn–Mn pairs at 4.39 Å (1.0 μB on Nb)", "energy_meV_per_magnetic_atom": -107}, {"order": "Mn opposed to Nb (spins opposed in none of the Mn–Mn pairs at 2.54 Å, none at 2.57 Å, none at 2.61 Å, all of the Mn–Nb pairs at 2.98 Å, all at 3.01 Å and none of the Mn–Mn pairs at 4.39 Å) (1.7 μB on Nb)", "energy_meV_per_magnetic_atom": 0}]}, "ground_state": {"method": "r²SCAN", "program": "dft", "energy_above_hull_meV_per_atom": 22}, "notes_on_the_results": {"notes": ["By their coarse meshes of k-points, the list's energies can be several meV off.", "The crystal's relaxation began in space group R3m with 12 atoms in the primitive cell, and didn't keep that symmetry.", "Spins are opposed in all of the Mn1–Mn2 pairs at 2.49 Å and in all of the Mn5–Mn6 pairs at 2.51 Å.", "This is the lowest state found from 70 collinear starts. The list's distances and energies, per Mn, are from rougher runs with fewer k-points, on one structure from earlier in the search, far from the final one. With the two compared states relaxed and with the full k-points, this state lies 301 meV per Mn below the state whose large Mn spins are parallel. The list leaves out further states, from −142 up.", "In the relaxed state with parallel spins, an ion's moment is under half of its size here, so that difference isn't a coupling of the spins."]}}